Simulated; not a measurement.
{"formula": "Ba8AuZn2", "space_group": "C2/m", "property": "relaxed structure and formation energy", "method": {"name": "r²SCAN", "program": "dft", "known_error": "On layered and molecular crystals in our tests, it missed measured formation enthalpies by 0.09 eV per atom on average, and without dispersion forces made volumes 4% too large. Its competing phases and elements may have used any of our builds. Put on one zero, their energies agreed within 0.13 meV per atom in nine of ten, but about one magnetic run in fifty ended in another state."}, "notes": ["A learned potential took the relaxation's first steps, and DFT finished it. No distortion of lower symmetry was looked for, except any that an order of spins or orbitals brings, so the crystal may be unstable against one.", "The values with spin–orbit coupling rest on a further run, with no atom moved and the spins started along c. All the others leave it out.", "The hull is built from a list of measured and predicted phases of these elements, in the same method. Most of those were relaxed by a learned potential and then loosely by DFT, which in a few left the potential's cell as it was.", "In our tests the cohesive energies of 22 transition metals missed by 0.4 eV per atom on average, and a compound carries its elements' errors in proportion.", "The states at the Fermi level are averaged over about 0.1 eV.", "A label such as Ba1 counts that element's sites, in the structure's order.", "The formation energy is relative to bcc Ba, fcc Au and hcp Zn.", "Our list of phases has no other structure of this formula, so none was compared.", "r²SCAN can give a metal moments that are too large, or that the real one lacks, and can choose the wrong order."], "caution": "Some of these results are doubtful; see the notes after them.", "values": {"formation_energy_eV_per_atom": -0.202, "energy_above_hull_meV_per_atom": 38, "cohesive_energy_eV_per_atom": 2.26, "band_gap_eV": 0.0, "states_at_fermi_level_per_eV_per_atom": 0.84, "unenhanced_sommerfeld_coefficient_mJ_per_K2_per_mol_of_atoms": 1.99, "density_g_per_cm3": 4.2, "volume_Å3_per_atom": 51.29, "magnetic_order": "ferromagnetic", "kind_of_order_is_decided_in_this_method": false, "net_moment_μB_per_formula_unit": 0.56, "formation_energy_with_spin_orbit_eV_per_atom": -0.201, "band_gap_with_spin_orbit_eV": 0.0, "states_at_fermi_level_with_spin_orbit_per_eV_per_atom": 0.84, "dimensions_of_bonding": 2, "is_polar": false, "nearest_neighbours_Å": {"Ba–Au": 3.22, "Ba–Zn": 3.43}, "neighbours": {"Ba1": "2 Zn at 3.43 Å (83° apart) and 8 Ba at 4.11 to 4.57 Å", "Ba2": "1 Au at 3.35 Å, 2 Zn at 3.48 Å and 1 Ba at 4.32 Å", "Ba3": "2 Zn at 3.45 Å (83° apart) and 2 Ba at 4.11 and 4.32 Å", "Ba4": "2 Au at 3.22 Å (90° apart), 1 Zn at 3.83 Å and 7 Ba (2 at 4.43, 3 at 4.55 and 2 at 4.57 Å)", "Au": "6 Ba (4 at 3.22 and 2 at 3.35 Å) [octahedron]", "Zn": "7 Ba at 3.43 to 3.83 Å"}, "energy_above_that_mixture_meV_per_atom": 38}, "structure": {"cell": {"a": 21.966, "b": 4.57, "c": 11.258, "beta": 93.25}, "sites": [["Ba", "4i", 0.0969, 0, 0.5434], ["Ba", "4i", 0.1511, 0, 0.9719], ["Ba", "4i", 0.2734, 0, 0.6849], ["Ba", "4i", 0.4908, 0, 0.7976], ["Au", "2a", 0, 0, 0], ["Zn", "4i", 0.3392, 0, 0.2592]], "relaxed_in": "r²SCAN", "before_relaxation": {"source": "a calculated one from the Alexandria database", "space_group": "C2/m", "cell": {"a": 21.92, "b": 4.594, "c": 11.086, "beta": 93.95}, "sites": [["Ba", "4i", 0.0985, 0, 0.5418], ["Ba", "4i", 0.1518, 0, 0.9693], ["Ba", "4i", 0.2771, 0, 0.6828], ["Ba", "4i", 0.4905, 0, 0.7928], ["Au", "2a", 0, 0, 0], ["Zn", "4i", 0.3339, 0, 0.2614]]}}, "notes_on_the_results": {"notes": ["A rougher run with slight opposed spins ended close enough in energy to parallel spins that those may not be the lowest, so the kind of order isn't decided.", "In a separate calculation of its elastic constants at 0 K, a strain lowered the structure's energy, so it came out mechanically unstable. These values are for it undistorted.", "The strongest bonds, judged by their lengths, form layers, and the shortest contact between those is Ba–Ba at 4.56 Å.", "The Ba–Ba contact of 4.56 Å isn't counted as a bond, but is at most 5% longer than the bonds in Ba metal, so the crystal's bonding may well be three-dimensional after all."]}, "run_times": {"relaxation_and_ground_state": ["The learned potential PET-MAD, first guess at the structure, which DFT may not use (11 atoms): 16 s on 4 vCPUs (AMD EPYC).", "r²SCAN single point, 2 runs (11 atoms): 18 s (80 k-points, light settings) and 41 s (25 k-points, spin-polarised) on 4 vCPUs (AMD EPYC).", "r²SCAN single point, 13 runs (spin-polarised, light settings): from 18 s (11 atoms, 80 k-points) to 4.1 min (22 atoms, 40 k-points) on 16 vCPUs (AMD EPYC), summing to 24 min.", "r²SCAN relaxation, 4 runs (11 atoms): from 16 s (150 k-points, 2 steps) to 1.7 min (80 k-points, spin-polarised, 6 steps) on 16 vCPUs (AMD EPYC), summing to 3.4 min.", "r²SCAN single point with band energies (11 atoms, 150 k-points, bands at 130 k-points, spin-polarised): 93 s on 16 vCPUs (AMD EPYC).", "r²SCAN single point with density of states (11 atoms, 60 k-points, 480-point k-mesh for the density of states, spin-polarised): 68 s on 16 vCPUs (AMD EPYC).", "r²SCAN+SOC single point with density of states (11 atoms, 60 k-points, 480-point k-mesh for the density of states): 3.3 min on 16 vCPUs (AMD EPYC).", "Together these used 9.0 vCPU-hours."]}}